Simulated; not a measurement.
{"material": "A free film of non-polar orthorhombic (Pbcn) Hf0.5Zr0.5O2 with (100) faces, 4 layers of cations thick, at its crystal's own lattice, bare", "series": ["A free film of Hf0.5Zr0.5O2 with faces that come from the fluorite cube's {100}, 4 layers of cations thick, at its crystal's own lattice, bare. What changes is the phase and its face.", "A free film of non-polar orthorhombic (Pbcn) Hf0.5Zr0.5O2 with (100) faces, at its crystal's own lattice, bare. What changes is the thickness.", "A free film of a compound in the phase non-polar orthorhombic (Pbcn) with (100) faces, 4 layers of cations thick, at its crystal's own lattice, bare. What changes is the compound."], "method": "Plane-wave PAW DFT in VASP 6.6.1, with static nuclei and a 600 eV cutoff, on a neutral periodic film of Hf4Zr4O16 with 14 Å of vacuum and a dipole correction. It was cut from the crystal's r²SCAN+rVV10 structure (indexed on a cell of 4.949, 5.694 and 5.209 Å at 90.0°, 90.0° and 90.0°), with a face of 5.209 × 5.694 Å at 90.0°. Hf and Zr fill alternate planes, which cross the film. Energies are on a 2×2 k-mesh that is shifted off Γ. Levels are on a 2×2 one with Γ, which can miss a band's edge, and so are HSE06's energies, as differences from r²SCAN+rVV10's. One-shot HSE06 is HSE06's energy and levels on r²SCAN+rVV10's orbitals, without self-consistency. There is no vibrational energy, substrate or electrode. The learned potential PET-MAD, with an electrostatic term of ours, relaxed 192 arrangements of a face on 1 cut between the layers of cations, with the inside held, and then 18 whole films. It also relaxed 13 starts made from the forms that like films take at another thickness or strain, in a smaller cell or in a like compound, or from its own with Hf and Zr exchanged. With steps from PET-MAD, r²SCAN+rVV10 relaxed 3 structures, and this is the lowest that keeps the phase. The others ended +0.17 and -0.91 eV from it. No larger cell was searched, and no other phase unless this film or a like one fell into it. Every atom was free, with no symmetry. The other functionals' values are single points on that structure and on its crystal's. By our own marks, a film keeps its phase if at most a twentieth of its middle layers' bonds break, as few are new, and as vectors they lie within 0.35 Å of the crystal's on average. A bond that moves by over 1.2 Å counts as broken.", "known_errors": ["r²SCAN+rVV10's bare surface energies, as means over Wulff shapes, against 17 measured on oxides, nearly all by calorimetry on powders: 28% off on average (our mark is 25%), and 7 are too large in size; the changes between them are 79% off (mark 50%), and 37 of 49 go the right way. This missed our marks. The measurements disagree too: monoclinic ZrO2 has 3.45 J/m² by its heat of solution (Radha et al., 2009), and 1.93 by that of adsorbing water (Drazin and Castro, 2015).", "r²SCAN+rVV10's shifts of the outer atoms, against 18 from diffraction on TiO2, Al2O3, MgO and ZnO: 64% off on average (our mark is 40%), and 12 are too large in size; 16 of 18 have the right sign. This missed our marks.", "The crystals' ionisation energies in HSE06, one-shot or self-consistent, against 9 from photoemission on oxides and GaN: 7% off on average (our mark is 10%), and 3 are too large in size; the changes between them are 71% off (mark 50%), and 24 of 27 go the right way. This missed our marks.", "A search with twice the effort, from another seed, found a lower form, by over 0.02 J/m², in 0 of 40 bare films that keep their phase. The largest gain was 0.00 J/m², or 0% of their mean surface energy.", "The records give the forms so found, but a film with no such start may have missed as much.", "In PBEsol, Quantum ESPRESSO's energies for each area differ from VASP's by 1.1% on average, in 82 of our bare films.", "On average over the 306 of our bare Hf0.5Zr0.5O2 films that had both, one-shot HSE06 differs from self-consistent HSE06 by 0.2% in the energy for each area, +0.05 eV (+0.6%) in the ionisation energy and +0.13 eV (+2.4%) in the gap."], "doubts": ["Some of these results are doubtful; see the notes after them."], "thickness_at_the_crystal's_density_nm": 0.99, "r²SCAN+rVV10_phase": "Of the 36 bonds that its middle has as cut, it has broken 0, and it has made 0 new. As vectors they lie 0.17 Å from the crystal's. The coordination there is 5.9. So it keeps its phase. It is only metastable, as another film that was found lies 0.91 eV a cell (114 meV per cation) lower in r²SCAN+rVV10, at the same lattice. Of the 36 bonds that that one's middle has as cut, it has broken 2, and it has made 6 new. As vectors they lie 0.74 Å from the crystal's. The coordination there is 5.8. So it has left its phase, as it was cut. Of the compound's crystals that we calculated, each turned and strained to fit, the nearest to its middle is monoclinic (P2₁/c), with the atoms a root-mean-square 0.20 Å off, and the next is non-polar orthorhombic (Pbcn), at 0.35 Å. That is no close fit.", "energies": {"about": "The film's energy over that of its crystal, for the area of its two faces, so it's their mean.", "surface_energy_J_per_m2": {"r²SCAN+rVV10": 2.252, "r²SCAN": 2.032, "PBEsol": 1.856, "LDA": 2.055, "one-shot HSE06": 1.884, "HSE06": 1.879, "spread_as_percent_of_the_main_value": 18}, "the_compound's_usual_phase": "monoclinic (P2₁/c)", "the_film's_energy_over_that_phase's_crystal_meV_per_cation": {"r²SCAN+rVV10": 1174.1, "r²SCAN": 1047.9, "PBEsol": 1005.0, "LDA": 1145.7, "one-shot HSE06": 954.4, "HSE06": 953.6}, "its_own_crystal's_part_of_that_meV_per_cation": {"r²SCAN+rVV10": 131.9, "r²SCAN": 107.4, "PBEsol": 146.2, "LDA": 194.4, "one-shot HSE06": 82.2, "HSE06": 84.1}}, "r²SCAN+rVV10_stress": {"about": "The film's stress beyond its crystal's, as the mean of its two faces. It's positive where a face would shrink, and x is along the cell's first axis.", "surface_stress_N_per_m": {"xx": -3.64, "yy": -0.61, "xy": -0.18}}, "levels_eV": {"the_top's_vacuum_over_the_bottom's": {"r²SCAN+rVV10": 0.0, "r²SCAN": 0.0, "PBEsol": 0.0, "LDA": 0.0, "HSE06": 0.0}, "about_the_edges": "Against the vacuum beside each face. The film's own edges are its last filled and first empty levels, wherever in the film they lie. The crystal's edges are those of the bulk, placed by the mean potential at the middle layers' cations, so they leave out surface states and confinement.", "the_film's_own_edges": {"r²SCAN+rVV10": {"top": {"ionisation_energy": 7.57, "electron_affinity": 3.08}, "bottom": {"ionisation_energy": 7.57, "electron_affinity": 3.08}, "gap": 4.5}, "one-shot HSE06": {"top": {"ionisation_energy": 8.32, "electron_affinity": 2.74}, "bottom": {"ionisation_energy": 8.33, "electron_affinity": 2.74}, "gap": 5.58}, "HSE06": {"top": {"ionisation_energy": 8.31, "electron_affinity": 2.81}, "bottom": {"ionisation_energy": 8.31, "electron_affinity": 2.81}, "gap": 5.5}}, "the_crystal's_edges": {"r²SCAN+rVV10": {"top": {"ionisation_energy": 7.97, "electron_affinity": 2.78}, "bottom": {"ionisation_energy": 7.97, "electron_affinity": 2.78}, "gap": 5.19}, "one-shot HSE06": {"top": {"ionisation_energy": 8.72, "electron_affinity": 2.32}, "bottom": {"ionisation_energy": 8.72, "electron_affinity": 2.32}, "gap": 6.4}, "HSE06": {"top": {"ionisation_energy": 8.72, "electron_affinity": 2.43}, "bottom": {"ionisation_energy": 8.72, "electron_affinity": 2.43}, "gap": 6.29}}}, "r²SCAN+rVV10_structure": {"about": "Coordinations are Hoppe's effective ones, with their weighted bond lengths. An anion's charge is Bader's, with its hydrogens'. A face's anions are those down to 1.2 Å under its outer layer of cations.", "space_group_within_0.05_A": "Pc", "its_cut_leaves_two_like_faces": true, "the_crystal": {"coordination": 5.8, "bond_A": 2.089, "bader_charge_e": 2.68, "anions": ["8 O on 3 cations at 2.10 Å, -1.34 e"]}, "layers_of_cations_from_the_top": {"coordination": [4.7, 5.9, 5.9, 4.7], "bond_A": [2.018, 2.09, 2.09, 2.018], "bader_charge_e": [2.56, 2.68, 2.68, 2.56]}, "spacings_between_them_A": [2.449, 2.489, 2.449], "their_changes_from_the_crystal's_percent": [-1.0, 0.6, -1.0], "each_face's_anions_and_any_foreign_ones_inside": {"top": ["2 O on 2 cations at 1.97 Å, -1.23 e", "1 O on 3 cations at 2.08 Å, -1.32 e"], "bottom": ["2 O on 2 cations at 1.97 Å, -1.23 e", "1 O on 3 cations at 2.08 Å, -1.32 e"]}, "cell_A": [[5.209, 0.0, 0.0], [0.0, 5.694, 0.0], [0.0, 0.0, 23.5]], "fractional_positions": {"O": "0.0789 0.5941 0.7022; 0.5738 0.4064 0.7020; 0.9265 0.4022 0.6068; 0.4272 0.5938 0.6043; 0.4213 0.0904 0.6041; 0.9234 0.9046 0.6029; 0.5679 0.8902 0.5066; 0.0707 0.1080 0.5058; 0.0707 0.6080 0.4941; 0.5679 0.3902 0.4934; 0.9233 0.4045 0.3971; 0.4213 0.5904 0.3959; 0.4272 0.0938 0.3957; 0.9265 0.9021 0.3931; 0.5737 0.9065 0.2980; 0.0790 0.0942 0.2978", "Zr": "0.7725 0.6485 0.6592; 0.7367 0.1772 0.5530; 0.7367 0.6772 0.4469; 0.7725 0.1485 0.3408", "Hf": "0.2729 0.3572 0.6551; 0.2360 0.8268 0.5529; 0.2360 0.3268 0.4471; 0.2729 0.8572 0.3449"}}, "notes_on_the_results": {"doubts": ["Any faces with which it leaves its phase are passed over, so its faces needn't be those that it has at other thicknesses.", "No barrier towards the lower film was calculated, so this one may only rest on a shoulder on the way there."]}, "run_times": ["a crystal's r²SCAN+rVV10 relaxation in VASP, with steps from PET-MAD, 5 runs (12 to 24 atoms): 246 to 776 s each on 16 vCPUs (AMD EPYC, Intel Xeon).", "a search of the faces with the learned potential PET-MAD, 2 runs (24 atoms): 79 to 110 s each on 16 vCPUs (AMD EPYC).", "a film's r²SCAN+rVV10 relaxation in VASP, with steps from PET-MAD, 3 runs (24 atoms): 232 to 371 s each on 16 vCPUs (AMD EPYC, Intel Xeon).", "relaxations with the learned potential PET-MAD, 2 runs (24 atoms): 29 to 34 s each on 8 vCPUs (Intel Xeon).", "a film's single points in VASP, in r²SCAN+rVV10, r²SCAN, PBEsol and the LDA, with Bader's charges by critic2 (24 atoms): 388 s on 16 vCPUs (Intel Xeon).", "a film's one-shot HSE06 single point in VASP, after one in r²SCAN+rVV10 (24 atoms): 183 s on 16 vCPUs (Intel Xeon).", "a film's HSE06 single point in VASP, after one in r²SCAN+rVV10 (24 atoms): 1,505 s on 16 vCPUs (Intel Xeon).", "a crystal's single points in VASP, in r²SCAN+rVV10, r²SCAN, PBEsol and the LDA, with Bader's charges by critic2 (12 atoms): 195 s on 8 vCPUs (AMD EPYC).", "a crystal's one-shot HSE06 single point in VASP, after one in r²SCAN+rVV10, 3 runs (12 atoms): 107 to 210 s each on 8 vCPUs (AMD EPYC, Intel Xeon).", "a crystal's HSE06 single point in VASP, after one in r²SCAN+rVV10 (12 atoms): 754 s on 16 vCPUs (AMD EPYC).", "a crystal's single points in VASP, in r²SCAN+rVV10, r²SCAN, PBEsol and the LDA, with Bader's charges by critic2, 2 runs (12 atoms): 199 to 322 s each on 16 vCPUs (AMD EPYC, Intel Xeon).", "a crystal's HSE06 single point in VASP, after one in r²SCAN+rVV10, 2 runs (12 atoms): 631 to 929 s each on 32 vCPUs (AMD EPYC, Intel Xeon)."]}